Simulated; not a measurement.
{"material": "ZrO2, as a (011) film at +1% biaxial strain", "series": ["ZrO2, in a cell of 32 formula units, as a film at +1% strain: the film's plane changes", "Fluorite oxides, in a cell of 32 formula units, as a (011) film at +1% strain: the host changes", "ZrO2, in a cell of 32 formula units, as a (011) film: the strain changes"], "method": "Plane-wave PAW DFT in our DFT code, with static nuclei, in a neutral periodic cell of 32 formula units, Zr32O64. Structures were searched with the learned potential PET-MAD, which also proposed the steps, and relaxed on r²SCAN+rVV10's forces at the k-point (¼, ¼, ¼). Values in r²SCAN, PBEsol and LDA are each relaxed again in that functional, on its own lattice, and HSE06's are single points on the r²SCAN+rVV10 structures. Energies, gaps and charges are taken on four k-points that include Γ, after a search for lower electronic states, which also tries spin in the main method, and in the others if the gap is narrow. A gap is between the last filled and the first empty level there, a defect's included. The smooth cutoff is centred at 570 eV, or 510 eV in HSE06. The film is a bulk cell with no surfaces, whose plane is held at this strain from the same composition's stress-free polar phase (positive is tensile). It can stretch and shear out of that plane. The polar phase's long axis is a, its polar and spacer layers alternate along b, and its polar axis is c. Space groups are those of the pure oxides. The starting state was tested for a plateau by relaxing its atoms further, towards 0.001 eV/Å, and then its cell if they moved, and any fall of over 0.5 meV per formula unit was kept. The reversed states and any minimum on a route weren't tested so. Coordinations are Hoppe's effective ones, with their weighted bond lengths. Uniform reversal is a climbing elastic band on which the rows of anions along c are held in step, as is the ions' net shift along a and b. The atoms are otherwise free. A barrier is its top over the starting state. That top wasn't tested for a second unstable direction, so a lower way may lie beside it. The polarisation is half the charge that a reversal moves along c, by Berry phases. Those phases, and the images' and the reversed state's energies, are at (¼, ¼, ¼). The steepest slope is the field along c at which the band's own path would run downhill throughout. Nothing is relaxed in a field, so it only estimates the intrinsic coercive field. Real films switch by nuclei and moving walls, at lower fields. The free path holds no atoms, and its barrier depends on the cell's size. It was searched with PET-MAD, on which its way between the saddles rests. The other methods have only the saddle that is highest in the main one.", "known_errors": ["The checks against measurements give mean differences, for r²SCAN+rVV10 unless another method is named. Our marks were set beforehand. A value's is in brackets, and changes between compositions or stresses have to be within 50% of their size, with 80% going the right way.", "The polarisation by the tetragonal route, against spontaneous ones inferred from Y-doped HfO2 films: 12% off on 3 values (mark 20%). This met our marks.", "That polarisation, against √3 times the remanent one of (111) HfO2 films with Ce, Y or Zr: 2.1 times as large on 5 values (mark 20%); the changes are 46% off; 2 of 2 go the right way. This missed our marks. A remanent value counts only the part of a film that is polar and switches.", "The steepest slope of a uniform reversal's energy against its polarisation, on the route where it's least, against the coercive fields along c of (111) HfO2 films with Ce, Y or Zr: 7.7 times as large on 5 values (mark 50%). This missed our marks. Films switch by nuclei and moving walls.", "Barriers have no measured values. Other dopants weren't checked, nor the effects of vacancies or strain.", "VASP's r²SCAN+rVV10 differs by 4% on 22 barriers (of 74 meV per formula unit on average).", "In undoped crystals, on 24 barriers (of 106 meV per formula unit on average), the differences from the RPA are 5% for r²SCAN+rVV10, 7% for r²SCAN, 5% for PBEsol, 9% for LDA and 12% for HSE06.", "The free path is searched twice, the second time harder, and the lower sound one is kept. ", "Our DFT code warns that the Berry phases' mesh is coarse, but 2×2×4 k-points changed 15 polarisations by 0.3% at most.", "Another quasi-random arrangement of the dopants changed 48 uniform barriers by 11% on average, and 37 meV per formula unit at most."], "doubts": ["Some of these results are doubtful; see the notes after them."], "starting_state": {"r²SCAN+rVV10": {"a_b_c_A": [5.323, 5.062, 5.091], "angles_deg": [91.0, 90.0, 90.0], "volume_per_cation_site_A3": 34.29, "by_element": {"Zr": {"coordination": 6.7, "bond_A": 2.151, "bader_charge_e": 2.69}, "O": {"coordination": 3.4, "bond_A": 2.15, "bader_charge_e": -1.35}}, "mean_anion_shifts_from_fluorite_A": {"tetragonal_along_a": 0.366, "polar_along_c": 0.279, "antipolar_along_c": 0.276}, "mean_stress_in_the_plane_GPa": 3.4}, "gap_eV": {"r²SCAN+rVV10": 4.37, "HSE06": 5.49}}, "uniform_reversal": {"by the tetragonal structure": {"motion": "The threefold oxygens go back through their fluorite sites, and the same layers end polar.", "barrier_meV_per_formula_unit": {"r²SCAN+rVV10": 44.1, "r²SCAN": 42.2, "PBEsol": 45.0, "LDA": 45.1, "HSE06": 43.6}, "polarisation_uC_per_cm2": {"r²SCAN+rVV10": 51.0, "r²SCAN": 48.7, "PBEsol": 51.9, "LDA": 54.4}, "steepest_slope_as_a_field_there_and_back_MV_per_cm": {"r²SCAN+rVV10": [10.5, 10.5], "r²SCAN": [9.9, 10.1], "PBEsol": [10.6, 10.4], "LDA": [11.1, 11.1]}, "reversed_state's_energy_meV_per_formula_unit": {"r²SCAN+rVV10": 0.0, "r²SCAN": 0.0, "PBEsol": 0.0, "LDA": 0.0}, "r²SCAN+rVV10": {"tetragonal_minimum": "yes", "polarisation_normal_to_the_film_uC_per_cm2": 35.6, "anions'_mean_travel_against_the_cations_A": 0.558, "effective_charge_of_an_anion_over_that_travel_e": -1.96, "images": {"charge_switched_uC_per_cm2": [0.0, 7.3, 14.3, 21.7, 32.1, 39.1, 51.6, 63.5, 70.1, 80.5, 87.8, 94.8, 102.0], "energy_meV_per_formula_unit": [0.0, 6.5, 21.2, 36.2, 44.1, 41.7, 37.9, 42.0, 44.2, 35.8, 20.9, 6.4, 0.0], "largest_force_left_eV_per_A": 0.03}}, "top": {"r²SCAN+rVV10": {"a_b_c_A": [5.323, 5.084, 5.09], "angles_deg": [90.8, 90.0, 90.0], "volume_per_cation_site_A3": 34.43, "by_element": {"Zr": {"coordination": 6.1, "bond_A": 2.135, "bader_charge_e": 2.69}, "O": {"coordination": 3.1, "bond_A": 2.135, "bader_charge_e": -1.35}}, "mean_anion_shifts_from_fluorite_A": {"tetragonal_along_a": 0.324, "polar_along_c": -0.098, "antipolar_along_c": -0.078}, "mean_stress_in_the_plane_GPa": 3.3}, "gap_eV": {"r²SCAN+rVV10": 4.74, "HSE06": 5.86}}}, "with the layers changing roles": {"motion": "The spacer layers turn polar as the polar ones turn into spacers. Halfway is the Pbcn structure, or the tetragonal one where the antipolar shift vanishes.", "barrier_meV_per_formula_unit": {"r²SCAN+rVV10": 44.1, "r²SCAN": 42.1, "PBEsol": 44.9, "LDA": 45.0, "HSE06": 43.6}, "polarisation_uC_per_cm2": {"r²SCAN+rVV10": 51.0, "r²SCAN": 48.7, "PBEsol": 52.0, "LDA": 54.4}, "steepest_slope_as_a_field_there_and_back_MV_per_cm": {"r²SCAN+rVV10": [10.6, 10.5], "r²SCAN": [10.0, 9.7], "PBEsol": [10.6, 10.5], "LDA": [11.1, 11.1]}, "reversed_state's_energy_meV_per_formula_unit": {"r²SCAN+rVV10": 0.0, "r²SCAN": 0.0, "PBEsol": 0.0, "LDA": 0.0}, "antipolar_shift_near_halfway_A": {"r²SCAN+rVV10": 0.01, "r²SCAN": 0.03, "PBEsol": 0.01, "LDA": 0.02}, "r²SCAN+rVV10": {"polarisation_normal_to_the_film_uC_per_cm2": 35.6, "anions'_mean_travel_against_the_cations_A": 0.558, "effective_charge_of_an_anion_over_that_travel_e": -1.96, "images": {"charge_switched_uC_per_cm2": [0.0, 9.0, 18.7, 32.1, 35.0, 35.0, 45.6, 57.4, 64.5, 69.9, 83.5, 93.2, 102.0], "energy_meV_per_formula_unit": [0.0, 9.7, 30.7, 44.1, 43.6, 43.6, 38.7, 39.1, 42.4, 44.1, 30.3, 9.4, 0.0], "largest_force_left_eV_per_A": 0.03}}, "top": {"r²SCAN+rVV10": {"a_b_c_A": [5.323, 5.084, 5.09], "angles_deg": [90.8, 90.0, 90.0], "volume_per_cation_site_A3": 34.43, "by_element": {"Zr": {"coordination": 6.1, "bond_A": 2.135, "bader_charge_e": 2.69}, "O": {"coordination": 3.1, "bond_A": 2.135, "bader_charge_e": -1.35}}, "mean_anion_shifts_from_fluorite_A": {"tetragonal_along_a": 0.324, "polar_along_c": -0.098, "antipolar_along_c": 0.078}, "mean_stress_in_the_plane_GPa": 3.3}, "gap_eV": {"r²SCAN+rVV10": 4.74, "HSE06": 5.86}}}, "across the cation planes": {"motion": "The threefold oxygens go on through a plane of cations, by the Pbcm structure. That moves charge the opposite way to the other two routes.", "barrier_meV_per_formula_unit": {"r²SCAN+rVV10": 132.6, "r²SCAN": 145.4, "PBEsol": 137.2, "LDA": 135.4, "HSE06": 166.0}, "polarisation_uC_per_cm2": {"r²SCAN+rVV10": 67.9, "r²SCAN": 69.6, "PBEsol": 67.6, "LDA": 67.0}, "steepest_slope_as_a_field_there_and_back_MV_per_cm": {"r²SCAN+rVV10": [13.6, 13.6], "r²SCAN": [14.4, 14.4], "PBEsol": [14.3, 14.3], "LDA": [14.6, 14.6]}, "reversed_state's_energy_meV_per_formula_unit": {"r²SCAN+rVV10": 0.0, "r²SCAN": 0.0, "PBEsol": 0.0, "LDA": 0.0}, "r²SCAN+rVV10": {"polarisation_normal_to_the_film_uC_per_cm2": 47.4, "anions'_mean_travel_against_the_cations_A": 0.715, "effective_charge_of_an_anion_over_that_travel_e": -2.03, "images": {"charge_switched_uC_per_cm2": [0.0, 9.1, 20.6, 34.7, 50.7, 67.9, 85.1, 101.1, 115.3, 126.8, 135.8], "energy_meV_per_formula_unit": [0.0, 8.6, 35.7, 76.6, 115.8, 132.4, 115.8, 76.7, 35.8, 8.6, 0.0], "largest_force_left_eV_per_A": 0.04}}, "top": {"r²SCAN+rVV10": {"a_b_c_A": [5.323, 5.016, 5.007], "angles_deg": [92.6, 90.0, 90.0], "volume_per_cation_site_A3": 33.39, "by_element": {"Zr": {"coordination": 6.1, "bond_A": 2.13, "bader_charge_e": 2.68}, "O": {"coordination": 3.0, "bond_A": 2.116, "bader_charge_e": -1.34}}, "mean_anion_shifts_from_fluorite_A": {"tetragonal_along_a": 0.367, "polar_along_c": 0.626, "antipolar_along_c": 0.626}, "mean_stress_in_the_plane_GPa": 2.9}, "gap_eV": {"r²SCAN+rVV10": 4.49, "HSE06": 5.52}}}}, "easiest_uniform_route": {"r²SCAN+rVV10": "by the tetragonal structure or with the layers changing roles (within 2 meV)", "r²SCAN": "with the layers changing roles or by the tetragonal structure (within 2 meV)", "PBEsol": "with the layers changing roles or by the tetragonal structure (within 2 meV)", "LDA": "with the layers changing roles or by the tetragonal structure (within 2 meV)", "HSE06": "by the tetragonal structure or with the layers changing roles (within 2 meV)"}, "lowest_free_path_found": {"search": "PET-MAD relaxed 14 paths, towards 3 reversed states. The one that was kept, by its r²SCAN+rVV10 top, began as the route across the cation planes, taken by single rows of oxygen. It has 7 high summits in PET-MAD, of which r²SCAN+rVV10 refined 1.", "barrier_meV_per_formula_unit": {"r²SCAN+rVV10": 13.4, "HSE06": 16.1}, "PET-MAD": {"deepest_well_on_the_way_under_both_polar_states_meV_per_formula_unit": 9}, "r²SCAN+rVV10": {"barrier_eV_per_cell": 0.43, "barrier_over_the_lowest_uniform_one": 0.3, "rows_of_oxygen_at_the_top": {"under a fifth of the way": 4, "on their way": 4, "over four fifths of the way": 0}}, "top": {"r²SCAN+rVV10": {"a_b_c_A": [5.323, 4.999, 5.065], "angles_deg": [92.1, 90.0, 90.0], "volume_per_cation_site_A3": 33.68, "by_element": {"Zr": {"coordination": 6.8, "bond_A": 2.144, "bader_charge_e": 2.68}, "O": {"coordination": 3.4, "bond_A": 2.141, "bader_charge_e": -1.34}}, "mean_anion_shifts_from_fluorite_A": {"tetragonal_along_a": 0.345, "polar_along_c": 0.484, "antipolar_along_c": 0.485}, "mean_stress_in_the_plane_GPa": -1.7}, "gap_eV": {"r²SCAN+rVV10": 4.61, "HSE06": 5.73}}}, "changes": {"from": "ZrO2, as a (011) film at 0% biaxial strain", "the barrier to uniform reversal by the tetragonal structure, in meV per formula unit": {"r²SCAN+rVV10": 0.7, "r²SCAN": 0.5, "PBEsol": 1.8, "LDA": 3.3, "HSE06": 1.5, "methods_agree_on_the_sign": "too close to tell"}, "the barrier to uniform reversal with the layers changing roles, in meV per formula unit": {"r²SCAN+rVV10": 0.7, "r²SCAN": 0.4, "PBEsol": 1.7, "LDA": 3.2, "HSE06": 1.4, "methods_agree_on_the_sign": "too close to tell"}, "the barrier to uniform reversal across the cation planes, in meV per formula unit": {"r²SCAN+rVV10": 0.3, "r²SCAN": 0.7, "PBEsol": -0.6, "LDA": -0.4, "HSE06": 0.7, "methods_agree_on_the_sign": "too close to tell"}, "the barrier on the lowest free path found, in meV per formula unit": {"r²SCAN+rVV10": -29.8, "HSE06": -25.9, "methods_agree_on_the_sign": "yes among these, but there is no value in r²SCAN, PBEsol and LDA", "note": "The two paths lead to different reversed states, by different routes, which the methods can rank differently."}, "the polarisation that reverses by the tetragonal structure, in μC/cm²": {"r²SCAN+rVV10": -2.7, "r²SCAN": -3.0, "PBEsol": -2.6, "LDA": -2.0, "methods_agree_on_the_sign": "yes"}, "the polarisation that reverses across the cation planes, in μC/cm²": {"r²SCAN+rVV10": 1.4, "r²SCAN": 1.8, "PBEsol": 1.4, "LDA": 0.9, "methods_agree_on_the_sign": "yes"}}, "r²SCAN+rVV10_structure_at_the_top_by_the_tetragonal_structure": {"cell_A": [[10.647, 0.0, 0.0], [-0.001, 10.168, -0.088], [-0.001, -0.055, 10.179]], "fractional_positions": {"Zr": "0.9949 0.0016 0.0247; 0.9949 0.0016 0.5247; 0.0063 0.2473 0.2747; 0.0063 0.2473 0.7747; 0.9949 0.5016 0.0247; 0.9949 0.5016 0.5247; 0.0063 0.7473 0.2747; 0.0063 0.7473 0.7747; 0.2550 0.0016 0.2747; 0.2550 0.0016 0.7747; 0.2437 0.2473 0.0248; 0.2437 0.2473 0.5248; 0.2550 0.5016 0.2747; 0.2550 0.5016 0.7747; 0.2437 0.7473 0.0248; 0.2437 0.7473 0.5248; 0.4949 0.0017 0.0247; 0.4949 0.0017 0.5247; 0.5063 0.2473 0.2748; 0.5063 0.2473 0.7748; 0.4949 0.5017 0.0247; 0.4949 0.5017 0.5247; 0.5063 0.7473 0.2747; 0.5063 0.7473 0.7747; 0.7550 0.0016 0.2746; 0.7550 0.0016 0.7746; 0.7437 0.2472 0.0247; 0.7437 0.2472 0.5247; 0.7550 0.5016 0.2746; 0.7550 0.5016 0.7746; 0.7437 0.7472 0.0247; 0.7437 0.7472 0.5247", "O": "0.1503 0.1187 0.1477; 0.0996 0.1186 0.3976; 0.1503 0.1187 0.6477; 0.0996 0.1186 0.8976; 0.0891 0.3640 0.1325; 0.1610 0.3639 0.3825; 0.0891 0.3640 0.6325; 0.1610 0.3639 0.8825; 0.1503 0.6187 0.1477; 0.0997 0.6186 0.3977; 0.1503 0.6187 0.6477; 0.0997 0.6186 0.8977; 0.0891 0.8640 0.1325; 0.1610 0.8640 0.3825; 0.0891 0.8640 0.6325; 0.1610 0.8640 0.8825; 0.3999 0.1305 0.1479; 0.3500 0.1305 0.3979; 0.3999 0.1305 0.6479; 0.3500 0.1305 0.8979; 0.3395 0.3853 0.1323; 0.4105 0.3853 0.3822; 0.3395 0.3853 0.6323; 0.4105 0.3853 0.8822; 0.3999 0.6305 0.1479; 0.3500 0.6305 0.3979; 0.3999 0.6305 0.6479; 0.3500 0.6305 0.8979; 0.3395 0.8852 0.1323; 0.4105 0.8853 0.3823; 0.3395 0.8852 0.6323; 0.4105 0.8853 0.8823; 0.6503 0.1187 0.1477; 0.5996 0.1186 0.3976; 0.6503 0.1187 0.6477; 0.5996 0.1186 0.8976; 0.5891 0.3640 0.1325; 0.6610 0.3640 0.3825; 0.5891 0.3640 0.6325; 0.6610 0.3640 0.8825; 0.6503 0.6187 0.1476; 0.5996 0.6186 0.3976; 0.6503 0.6187 0.6476; 0.5996 0.6186 0.8976; 0.5891 0.8640 0.1325; 0.6610 0.8640 0.3825; 0.5891 0.8640 0.6325; 0.6610 0.8640 0.8825; 0.8999 0.1306 0.1477; 0.8500 0.1306 0.3977; 0.8999 0.1306 0.6477; 0.8500 0.1306 0.8977; 0.8395 0.3854 0.1321; 0.9105 0.3854 0.3821; 0.8395 0.3854 0.6321; 0.9105 0.3854 0.8821; 0.8999 0.6306 0.1478; 0.8500 0.6306 0.3977; 0.8999 0.6306 0.6478; 0.8500 0.6306 0.8977; 0.8395 0.8854 0.1321; 0.9105 0.8854 0.3821; 0.8395 0.8854 0.6321; 0.9105 0.8854 0.8821"}}, "notes_on_the_results": {"doubts": ["r²SCAN+rVV10 found no saddle near the free path's top, which was only relaxed across PET-MAD's path, and wasn't relaxed in other functionals.", "The free path's top lies at 1.73 eV a cell in PET-MAD and 0.43 in r²SCAN+rVV10, where an atom has moved 0.68 Å from the path. So the search is a poor guide here, and it wasn't tested that this saddle still joins the two states."]}, "run_times": ["tighter r²SCAN+rVV10 relaxations of the phases in our DFT code, 7 runs (96 atoms): 42 to 68 s each on 8 vCPUs (AMD EPYC, AMD EPYC 9755).", "one route's r²SCAN+rVV10 relaxations and elastic bands in our DFT code, with starts and steps from PET-MAD, 3 runs (96 atoms): 540 to 605 s each on 8 vCPUs (AMD EPYC 9755).", "a search for paths with PET-MAD, and its r²SCAN+rVV10 saddles in our DFT code, 2 runs (96 atoms): 810 to 1,189 s each on 16 vCPUs (Intel Xeon 6975P-C).", "r²SCAN+rVV10 single points in our DFT code, with a search for lower electronic states and Bader charges (96 atoms): 931 s on 8 vCPUs (AMD EPYC).", "the phases, bands and saddle relaxed again in r²SCAN, in our DFT code, with steps from PET-MAD, 2 runs (96 atoms): 71 to 2,217 s each on 8 vCPUs (AMD EPYC, AMD EPYC 9755).", "tighter r²SCAN relaxations of the phases in our DFT code, 2 runs (96 atoms): 38 to 242 s each on 8 vCPUs (AMD EPYC, AMD EPYC 9755).", "r²SCAN single points in our DFT code, with a search for lower electronic states (96 atoms): 594 s on 8 vCPUs (AMD EPYC 9755).", "the phases, bands and saddle relaxed again in PBEsol, in our DFT code, with steps from PET-MAD, 2 runs (96 atoms): 51 to 1,077 s each on 8 vCPUs (AMD EPYC, AMD EPYC 9755).", "tighter PBEsol relaxations of the phases in our DFT code, 2 runs (96 atoms): 26 to 197 s each on 8 vCPUs (AMD EPYC, AMD EPYC 9755).", "PBEsol single points in our DFT code, with a search for lower electronic states (96 atoms): 94 s on 8 vCPUs (AMD EPYC).", "the phases, bands and saddle relaxed again in LDA, in our DFT code, with steps from PET-MAD, 2 runs (96 atoms): 62 to 1,027 s each on 8 vCPUs (AMD EPYC, AMD EPYC 9755).", "tighter LDA relaxations of the phases in our DFT code, 2 runs (96 atoms): 26 to 142 s each on 8 vCPUs (AMD EPYC, AMD EPYC 9755).", "LDA single points in our DFT code, with a search for lower electronic states (96 atoms): 89 s on 8 vCPUs (AMD EPYC).", "HSE06 single points in our DFT code, with a search for lower electronic states, 2 runs (96 atoms): 55 to 61 s each on one H100.", "r²SCAN+rVV10 single points in our DFT code, with a search for lower electronic states and Berry phases (96 atoms): 2,155 s on 8 vCPUs (AMD EPYC 9755).", "r²SCAN single points in our DFT code, with a search for lower electronic states and Berry phases (96 atoms): 2,056 s on 8 vCPUs (AMD EPYC 9755).", "PBEsol single points in our DFT code, with a search for lower electronic states and Berry phases (96 atoms): 401 s on 8 vCPUs (AMD EPYC 9755).", "LDA single points in our DFT code, with a search for lower electronic states and Berry phases (96 atoms): 418 s on 8 vCPUs (AMD EPYC 9755)."]}